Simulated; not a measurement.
{"formula": "MgSe", "space_group": "R-3m", "property": "relaxed structure and formation energy", "method": {"name": "r²SCAN+rVV10", "program": "dft", "known_error": "On layered crystals in our tests, it missed measured formation enthalpies by 0.08 eV per atom and volumes by 1.9% on average. Its competing phases and elements may have used any of our builds. Put on one zero, their energies agreed within 0.13 meV per atom in nine of ten, but about one magnetic run in fifty ended in another state."}, "notes": ["A learned potential took the relaxation's first steps, and DFT finished it. No distortion of lower symmetry was looked for, except any that an order of spins or orbitals brings, so the crystal may be unstable against one.", "The hull is built from a list of measured and predicted phases of these elements, in the same method. Most of those were relaxed by a learned potential and then loosely by DFT, which in a few left the potential's cell as it was.", "The formation energy is relative to hcp Mg and trigonal Se.", "The gap in r²SCAN+rVV10 is typically 20 to 30% too narrow, by our tests."], "caution": "Some of these results are doubtful; see the notes after them.", "values": {"formation_energy_eV_per_atom": -1.327, "energy_above_hull_meV_per_atom": 146, "cohesive_energy_eV_per_atom": 3.59, "band_gap_eV": 2.9, "gap_is_direct": false, "least_direct_gap_eV": 3.02, "density_g_per_cm3": 2.95, "volume_Å3_per_atom": 29.11, "magnetic_order": "none", "dimensions_of_bonding": 2, "is_polar": false, "nearest_neighbours_Å": {"Mg–Se": 2.55}, "neighbours": {"Mg": "4 Se (3 at 2.55 and 1 at 2.68 Å) [MgSe₄ tetrahedron, angles 102 to 116°]", "Se": "4 Mg (3 at 2.55 and 1 at 2.68 Å)"}, "shortest_distances_of_other_pairs_Å": {"Mg–Mg": 3.3}, "lowest_mixture_of_other_formulas": [{"formula": "MgSe2", "space_group": "Pa-3", "share_of_atoms": 0.75, "formation_energy_eV_per_atom": -1.004, "structure_is_from": "the Materials Project"}, {"formula": "Mg", "share_of_atoms": 0.25}], "energy_above_that_mixture_meV_per_atom": -574}, "measured": ["Measured on MgSe (zinc blende, F-43m): band gap 4.05 eV (300 K).", "Measured on MgSe (zincblende, F-43m): band gap 4.0 eV.", "Measured on MgSe (phase not stated): cohesive energy 662 kJ/mol (heats of formation).", "Measured on MgSe (phase not stated): density 4.268 g/cm³.", "Measured on MgSe (phase not stated): density 4.21 g/cm³.", "Measured on MgSe (rock salt, Fm-3m): density 4.21 g/cm³.", "Measured on MgSe (phase not stated): formation enthalpy -65.2 kcal/mol (298 K).", "Measured on MgSe (phase not stated): formation enthalpy -272.9 kJ/mol.", "Measured on MgSe (phase not stated): formation enthalpy -272.9 kJ/mol, or -1.414 eV/atom."], "structure": {"cell": {"a": 4.323, "c": 21.577}, "sites": [["Mg", "6c", 0, 0, 0.2168], ["Se", "6c", 0, 0, 0.0923]], "relaxed_in": "r²SCAN+rVV10", "before_relaxation": {"source": "a calculated one from the Alexandria database", "space_group": "R-3m", "cell": {"a": 4.367, "c": 23.882}, "sites": [["Mg", "6c", 0, 0, 0.2118], ["Se", "6c", 0, 0, 0.0984]]}}, "notes_on_the_results": {"notes": ["In a separate calculation of its elastic constants at 0 K, a strain lowered the structure's energy, so it came out mechanically unstable. These values are for it undistorted.", "Through its 4 Se, Mg shares edges with 3 Mg, and corners with 6 Mg (Mg–Se–Mg 116°).", "The strongest bonds, judged by their lengths, form layers, and the shortest contact between those is Se–Se at 3.98 Å.", "The crystal lies 146 meV per atom above another structure of this formula, a measured one (COD 9008673) in space group Fm-3m. That structure has a formation energy of −1.473 eV per atom and 20.2 Å³ per atom, and is listed with 2 atoms in its primitive cell. On its own mesh of k-points, that structure's gap is 2.5 eV in r²SCAN+rVV10.", "No moments survive from a start with parallel spins.", "The band gap is indirect, from a point near k = (0.11, 0.11, 0) to Γ. The least direct gap lies at Γ. Here k is in the reciprocal axes of the conventional cell."]}, "run_times": {"relaxation_and_ground_state": ["The learned potential PET-MAD, first guess at the structure, which DFT may not use (4 atoms): 18 s on 4 vCPUs (AMD EPYC).", "r²SCAN+rVV10 single point (4 atoms, 81 k-points, spin-polarised): 6 s on 4 vCPUs (AMD EPYC).", "r²SCAN+rVV10 relaxation, 3 runs (4 atoms): from 6 s (108 k-points, 5 steps) to 10 s (81 k-points, 7 steps) on 4 vCPUs, summing to 24 s.", "r²SCAN+rVV10 single point with band energies, 2 runs (4 atoms, 108 k-points): 4 s (bands at 11 k-points) and 6 s (bands at 69 k-points) on 4 vCPUs (AMD EPYC).", "Together these used 3.9 vCPU-minutes."]}}